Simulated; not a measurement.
{"formula": "ScN", "space_group": "Fm-3m", "property": "relaxed structure and ground state", "method": {"name": "vdW-DF2", "program": "VASP 6.6.1", "in_general": "The crystal is relaxed with density functional theory in VASP, a plane-wave PAW code, using vdW-DF2, a nonlocal van der Waals functional, with spin. DFT starts from a learned potential's guess (PET-MAD or PET-OMat) where that lies near the starting structure, and from the starting structure too where the guess goes far. A few collinear magnetic orders are tried wherever a moment survives, and the relaxation keeps the starting symmetry unless such an order lowers it. All this is at 0 K, for perfectly ordered crystals, without zero-point energy, spin–orbit coupling or a Hubbard U. VASP gives the energies, forces and stresses, and our own optimiser moves the atoms and the cell, with the stress corrected for the finite cutoff."}, "structure": {"cell": {"a": 4.576}, "sites": [["Sc", "4a", 0, 0, 0], ["N", "4b", 0.5, 0.5, 0.5]], "relaxed_in": "vdW-DF2", "starting_structure": "a measured one from the Crystallography Open Database", "before_relaxation": {"space_group": "Fm-3m", "cell": {"a": 4.5}, "sites": [["Sc", "4a", 0, 0, 0], ["N", "4b", 0.5, 0.5, 0.5]]}}, "values": {"volume_Å3_per_atom": 11.98, "density_g_per_cm3": 4.09, "formation_energy_eV_per_atom": -2.022, "band_gap_eV": 0.2, "least_direct_gap_eV": 1.07, "magnetic_order": "none"}, "measured": ["Measured at an unlisted temperature: a = 4.500 Å (Schuster and Bauer, Journal of the Less-Common Metals 109, 345, 1985; COD 1539297). The relaxed volume is 5.2% larger."], "notes_on_the_results": {"notes": ["Relaxed ScN: space group Fm-3m, 2 atoms in the primitive cell, 11.98 Å³ per atom, 4.09 g/cm³", "Neighbours: Sc has 6 N at 2.29 Å and 12 Sc at 3.24 Å [ScN₆ octahedron]. N has 6 Sc at 2.29 Å.", "Formation energy: −2.022 eV per atom, from hcp Sc (space group P6_3/mmc) and N₂ molecules.", "Magnetism: no moments survive from a start with parallel spins.", "Band gap (vdW-DF2): 0.20 eV, indirect, from Γ to X. The least direct gap is 1.07 eV, at X."]}, "run_times": {"this_calculation": ["VASP, vdW-DF2 single point, 3 runs (2 atoms): from 17 s (9×9×9 k-mesh) to 45 s (14×14×14 k-mesh) on 16 vCPUs, summing to 80 s.", "The learned potential PET-OMat, finite-difference Hessian to precondition DFT's relaxation (2 atoms): 8 s on 4 vCPUs (Intel Xeon).", "VASP, vdW-DF2 relaxation (2 atoms, 7×7×7 k-mesh, 3 steps): 30 s on 16 vCPUs (AMD EPYC).", "VASP, vdW-DF2 single point with band energies (2 atoms, 9×9×9 k-mesh, bands at 190 k-points): 21 s on 16 vCPUs (AMD EPYC).", "Together these used 35 vCPU-minutes."]}}